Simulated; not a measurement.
{"formula": "LaSF", "space_group": "P6_3/mmc", "property": "phonon spectrum", "method": {"name": "harmonic phonons by finite displacements in r²SCAN", "program": "The DFT code for the forces and phonopy 4.13 for the interpolation, with our own scripts for the force constants and sums", "known_error": "In our tests of r²SCAN on insulators without moments, the highest optical frequency at Γ, without any longitudinal shift, was typically 1.3% from the measured one (91 crystals) and the entropy at 298 K 1.2% (62), with nine in ten within about 6 and 4%, but one soft polar mode was 30% too low."}, "notes": ["The force constants are from frozen waves at 12 distinct wavevectors, on a superlattice that is at least 16 Å across.", "The LO–TO splitting is from Born charges and ε∞ found by perturbation theory with r²SCAN.", "The optical frequencies at Γ are without the shift of the longitudinal modes.", "The sums over the modes are given whether or not the crystal survives to each temperature, and leave out anharmonicity and thermal expansion.", "An instability between the calculated wavevectors could be missed, as could a weak one to a uniform strain.", "The Debye temperature is that of a Debye spectrum with the same mean frequency, and can lie far from the usual one, which rests on the sound waves.", "The dispersion's lines are in the reciprocal axes of the conventional cell, and run from Γ up to the wave that doubles the primitive cell. A point with * is interpolated, which is least sure for the lowest branches, and can make a real mode imaginary. At ζ = 0 the longitudinal modes have their shift for that direction.", "The remaining notes are on the crystal's structure and ground state.", "The gap in r²SCAN is typically 20 to 30% too narrow, by our tests."], "caution": "The crystal's structure or ground state is in some doubt; see the notes after the results.", "structure": {"cell": {"a": 4.175, "c": 7.806}, "sites": [["La", "2c", "1/3", "2/3", 0.25], ["S", "2a", 0, 0, 0], ["F", "2d", "1/3", "2/3", 0.75]], "relaxed_in": "r²SCAN", "starting_structure": "a calculated one from the Open Quantum Materials Database"}, "values": {"has_imaginary_modes": false, "highest_frequency_cm-1": 403, "optical_frequencies_at_gamma_cm-1": [81, 81, 128, 133, 168, 168, 175, 175, 246, 248, 285, 327, 327, 328, 328], "highest_longitudinal_frequency_at_gamma_cm-1": 403, "frequencies_at_zone_boundary_cm-1": {"A": [57, 57, 57, 57, 92, 92, 172, 172, 172, 172, 236, 236, 294, 294, 327, 327, 327, 327], "M": [73, 88, 89, 91, 95, 156, 157, 189, 190, 198, 205, 213, 233, 265, 320, 325, 362, 368], "L": [84, 84, 94, 94, 137, 137, 173, 173, 188, 188, 200, 200, 257, 257, 322, 322, 365, 365]}, "dispersion_cm-1": {"(ζ, 0, 0)": {"ζ = 0": [0, 0, 0, 81, 81, 128, 133, 168, 175, 175, 246, 248, 255, 285, 327, 328, 328, 403], "ζ = 1/8*": [32, 33, 65, 83, 100, 125, 132, 167, 170, 177, 246, 248, 249, 261, 326, 327, 343, 399], "ζ = 1/4": [58, 61, 87, 105, 116, 135, 143, 160, 164, 182, 220, 240, 247, 254, 323, 326, 357, 388], "ζ = 3/8*": [74, 83, 84, 92, 111, 147, 160, 179, 185, 187, 197, 227, 239, 262, 321, 325, 361, 375], "ζ = 1/2": [73, 88, 89, 91, 95, 156, 157, 189, 190, 198, 205, 213, 233, 265, 320, 325, 362, 368]}, "(ζ, ζ, 0)": {"ζ = 0": [0, 0, 0, 81, 81, 128, 133, 168, 175, 175, 246, 248, 255, 285, 327, 328, 328, 403], "ζ = 1/6*": [64, 73, 98, 103, 136, 141, 142, 143, 164, 186, 220, 234, 243, 253, 325, 326, 359, 383], "ζ = 1/4": [77, 89, 95, 116, 128, 141, 153, 171, 173, 197, 210, 211, 244, 257, 324, 328, 360, 365], "ζ = 1/3*": [82, 82, 101, 122, 122, 160, 160, 164, 188, 188, 201, 209, 252, 252, 322, 334, 357, 357], "ζ = 1/2": [73, 88, 89, 91, 95, 156, 157, 189, 190, 198, 205, 213, 233, 265, 320, 325, 362, 368]}, "(0, 0, ζ)": {"ζ = 0": [0, 0, 0, 81, 81, 133, 168, 168, 175, 175, 226, 246, 285, 300, 327, 327, 328, 328], "ζ = 1/8*": [16, 16, 25, 79, 79, 130, 169, 169, 175, 175, 226, 245, 285, 300, 327, 327, 328, 328], "ζ = 1/4": [31, 31, 49, 74, 74, 122, 169, 169, 174, 174, 229, 243, 288, 299, 327, 327, 327, 327], "ζ = 3/8*": [45, 45, 67, 67, 72, 109, 170, 170, 173, 173, 232, 239, 291, 297, 327, 327, 327, 327], "ζ = 1/2": [57, 57, 57, 57, 92, 92, 172, 172, 172, 172, 236, 236, 294, 294, 327, 327, 327, 327]}}, "density_of_states": {"bin_width_cm-1": 20, "percent_of_modes": [0, 0, 1, 5, 13, 5, 6, 7, 11, 7, 6, 4, 10, 1, 0, 0, 11, 2, 8, 1]}, "mean_frequency_cm-1": 200, "mean_frequency_by_element_cm-1": {"La": 121, "S": 201, "F": 278}, "debye_temperature_of_the_mean_frequency_K": 383, "widest_gap_cm-1": 20, "branch_groups": [{"branches": 14, "range_cm-1": [0, 300], "kinetic_energy_percent": {"La": 42, "S": 40, "F": 18}}, {"branches": 4, "range_cm-1": [320, 403], "kinetic_energy_percent": {"F": 86, "S": 10}}], "zero_point_energy_meV_per_atom": 37.2, "vibrational_free_energy_meV_per_atom": {"50 K": 37, "100 K": 34, "200 K": 17, "298 K": -9, "600 K": -132, "1000 K": -354}, "vibrational_entropy_J_per_K_mol_atoms": {"50 K": 2.7, "100 K": 9.3, "200 K": 21.4, "298 K": 30.2, "600 K": 46.8, "1000 K": 59.3}, "isochoric_heat_capacity_J_per_K_mol_atoms": {"50 K": 5.9, "100 K": 13.7, "200 K": 20.6, "298 K": 22.8, "600 K": 24.4, "1000 K": 24.7}, "isochoric_specific_heat_at_298_K_J_per_g_K": 0.36, "mean_on_site_force_constant_N_per_m": {"La": 145, "S": 84, "F": 95}, "rms_displacement_along_one_axis_at_298_K_Å": {"La": 0.078, "S": 0.093, "F": 0.102}, "rms_displacement_along_one_axis_at_0_K_Å": {"La": 0.035, "S": 0.054, "F": 0.062}, "rms_displacement_by_axis_at_298_K_Å": {"La": {"c": 0.089, "perpendicular to c": 0.073}, "S": {"c": 0.085, "perpendicular to c": 0.097}, "F": {"c": 0.129, "perpendicular to c": 0.085}}}, "ground_state": {"method": "r²SCAN", "program": "dft", "energy_above_hull_meV_per_atom": 30, "magnetic_order": "none"}, "notes_on_the_results": {"notes": ["The zone's boundary is listed only where a wave doubles the cell. The softest mode there has 83% of its kinetic energy on La, and moves the atoms mostly perpendicular to c. La moves furthest.", "The remaining notes are on the crystal's structure and ground state.", "The crystal lies 30 meV per atom above another structure of this formula, a measured one (COD 1521890) in space group P4/nmm."]}, "run_times": {"this_property": ["r²SCAN single point, 7 runs (6 atoms, 256 k-points): 13 to 44 s each on 4 vCPUs (Intel Xeon), summing to 4.4 min.", "r²SCAN single point, 37 runs: from 8 s (12 atoms, 128 k-points) to 64 s (24 atoms, 64 k-points) on 16 vCPUs, summing to 23 min.", "r²SCAN DFPT permittivity and Born charges with their ground state (6 atoms, 196 k-points, further k-points of its own for the field's response): 47 s on 4 vCPUs (Intel Xeon).", "phonopy, phonon spectrum and thermal properties from given force constants (6 atoms): 2 s on 4 vCPUs (AMD EPYC).", "phonopy, phonon density of states from given force constants (6 atoms): 2 s on 4 vCPUs (AMD EPYC).", "phonopy, phonon dispersion from given force constants (6 atoms): 1 s on 4 vCPUs (AMD EPYC).", "Together these used 6.5 vCPU-hours."]}}